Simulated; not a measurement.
{"formula": "ZnO2", "space_group": "Pa-3", "property": "point defect", "of": {"defect": "O vacancy"}, "method": {"name": "r²SCAN supercell at one k-point, searched from several starting structures in PBEsol, corrected for its size, and set against HSE06's band edges", "program": "VASP 6.6.1, with our DFT code for the band edges and the permittivity, and pydefect 0.10.1 for the correction", "known_error": "Seven anion vacancies' levels were 0.6 eV from measured ones on average; formation energies were 0.5 eV off for Schottky and Frenkel pairs, nearly all in halides, and a like calculation of neutral oxygen vacancies was 0.8 eV off."}, "notes": ["The remaining notes are on the crystal's structure and ground state.", "The gap in r²SCAN is typically 20 to 30% too narrow, by our tests."], "caution": "Some of these results are doubtful; see the notes after them.", "values": {"host_band_gap_eV": 4.47, "stable_charges": null, "transition_levels": null, "formation_energy_with_fermi_level_at_valence_band_top_eV": {"-2": null}, "formation_energy_with_fermi_level_in_mid_gap_eV": null, "growth_for_these_energies": {"chemical_potentials_from_elements_at_0_K_eV": {"O": 0.0}, "in_equilibrium_with": ["the phases into which the crystal would decompose, in its place", "solid ZnO from the Materials Project"]}}, "structure": {"cell": {"a": 4.873}, "sites": [["Zn", "4a", 0, 0, 0], ["O", "8c", 0.4122, 0.4122, 0.4122]], "relaxed_in": "r²SCAN", "starting_structure": "a calculated one from the Materials Project"}, "ground_state": {"method": "r²SCAN", "program": "our DFT code", "energy_above_hull_meV_per_atom": 213, "magnetic_order": "none"}, "notes_on_the_results": {"notes": ["Charges from +2 to −4 were calculated, in a supercell of 96 atoms whose images lie 9.7 Å apart. There, at one mean-value k-point, away from Γ, VASP relaxed 15 defect structures with PBEsol, and then, with r²SCAN, the best at each charge that the defect held. A relaxation stops, often at its first step in the second functional, once it is predicted to gain under 4 meV more in the first or 8 meV in the second, and that gain is counted. One that runs out of steps may have up to 50 meV left. The size correction (after Kumagai and Oba) uses a static permittivity of 9.9.", "Aligned by the mean electrostatic potential, HSE06's valence-band top lies 0.97 eV below r²SCAN's, and its conduction-band bottom 0.65 eV above r²SCAN's, whose gap is 2.86 eV with the supercell's settings. Unless it is said below, a deep level stays put while those edges move, so its depth changes by that edge's shift.", "At a charge of 0, its nearest O (at first 1.48 Å away) moves about 0.4 Å inwards. At a charge of −1, with one unpaired electron and 91% of the atoms' spin on two O, its nearest O (at first 1.48 Å away) moves about 0.55 Å inwards. At a charge of −3, with one unpaired electron and 91% of the atoms' spin on two O, its nearest O (at first 1.48 Å away) moves about 0.15 Å inwards. At a charge of −4, with two unpaired electrons and 92% of the atoms' spin on four O, its nearest O (at first 1.48 Å away) moves about 0.15 Å inwards.", "By these energies the crystal can't form from O₂ at 1000 K and 1 bar (−1.10 eV for O), so, of the growths that its competing phases allow, the one that needs the least of that gas is taken, whether or not it is the best. These energies put the crystal 204 meV per atom above its competing phases of other formulas, so it is taken as level with them, which narrows the chemical potentials' range or fixes them.", "The following capture's numbers are only for information, and aren't settled, since the energy of one of its two charges isn't. At a charge of −4 the defect can capture a hole from the valence-band top, which frees 2.55 eV. The atoms then move, by 3.0 amu^½ Å in mass-weighted distance, and give 0.97 eV to phonons, so the emission peaks at 1.58 eV. Of that relaxation, 0.28 eV is the correction for the cell's size, mostly for the ions' polarisation beyond it. The motion and its forces are only those within the cell. By the forces that set off that motion, the phonons' mean energy is 17 meV, and so the Huang–Rhys factor is 58. That makes the band 0.30 eV wide at half its height in the cold, and 0.54 eV at 300 K. The two states' parabolas cross 0.64 eV up, which is the classical barrier to capture without light. Any error in HSE06's gap passes into these energies.", "These further numbers aren't settled. By r²SCAN's own states, at 0, −1, −2, −3 and −4, (−2/−3) lies 0.68 eV inside the valence band. A carrier in a wide orbital is counted from its band edge there, and moves with it from r²SCAN to HSE06. The energy of so spread a hole depends on the cell. At its one k-point, the perfect crystal's highest filled level lies 0.25 eV below the valence-band top.", "At a charge of −3, but for the move of the conduction-band bottom to HSE06's, electrons are bound hardly more deeply than in the perfect crystal, if at all, and may lie on the host. So that charge isn't counted. A separate search, for the crystal's doping limits, found this defect lower, with a formation energy at the valence-band top of 12.28 eV at a charge of −5. So which charges are stable isn't settled, nor is any level or energy that this undercuts. Whether a charge more positive than −2 is stable isn't known, since that turns on an energy that this method can't give. Whether a charge more negative than −2 is stable isn't known, since that turns on an energy that this method can't give.", "These numbers aren't settled, and are only for information. The charges that came out stable are 0, −1, −3 and −4. With the Fermi level at the valence-band top, the formation energy came out at 0.62 eV at a charge of 0, 2.43 eV at −1, 6.55 eV or less at −2, 6.80 eV at −3 and 9.36 eV at −4. A bound isn't a run's energy, but that of the next charge with a weakly bound carrier added. Counted from the valence-band top, the runs put the level (0/−1) at 1.81 eV, the level (−1/−3) at 2.19 eV and the level (−3/−4) at 2.55 eV. In mid-gap the formation energy came out at 0.10 eV.", "With the Fermi level less than 1.19 eV below the conduction-band bottom its energy is below zero, so it would form until it had pushed the Fermi level back. No growth is in equilibrium with so unstable a crystal. Its own atoms' chemical potentials are on average 0.20 eV higher than those that are used, and one element's may be several times that, which would shift the formation energies, but not the levels.", "Each charge's spin was chosen in PBEsol, at a k-point that splits degenerate levels, so a higher one may be the true one. HSE06 often makes so wide a gap too narrow, by a few tenths of an eV or, in the widest, by over 2 eV, so levels may lie further from one edge or both than is given, and one just inside the true gap may be missed. The edges' error also passes into the formation energies of charged states, and of those with a shallow or localised carrier.", "The remaining notes are on the crystal's structure and ground state.", "Learned potentials relaxed some other structures of this formula and put them higher, and DFT didn't calculate them, so one may still be lower."]}, "run_times": {"this_property": ["Our DFT code, r²SCAN single point (12 atoms, 5×5×5 k-mesh): 4 s on 4 vCPUs (AMD EPYC).", "Our DFT code, HSE06 single point with band energies, 2 runs (12 atoms, 5×5×5 k-mesh): 24 s (bands at 1 k-point) and 27 s (bands at 2 k-points) on 16 vCPUs.", "Our DFT code, r²SCAN single point with band energies (12 atoms, 250 k-points, bands at 4 k-points): 5 s on 4 vCPUs (AMD EPYC).", "Our DFT code, r²SCAN DFPT Γ-point phonons, permittivity and Born charges with their ground state (12 atoms, 5×5×5 k-mesh, further k-points of its own for the field's response): 15 s on 16 vCPUs (AMD EPYC).", "pydefect, finite-size charge corrections, 19 runs: 2 to 4 s each on 4 vCPUs (AMD EPYC), summing to 52 s.", "Its runs, timed or not, include those on the perfect crystal, and any on an element, but not those behind its hull of competing phases."]}}